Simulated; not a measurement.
{"formula": "CaAg2O4", "space_group": "Pbcm", "property": "band gap", "method": {"name": "HSE06, without phonons or spin–orbit coupling, but for the values that name the coupling", "program": "dft", "known_error": "In our one test on a compound with trivalent Cu, Ag or Au, the mixed-valent AgO, HSE06's gap was a few tenths of an eV narrower than the measured one, though it often overstates other metals' gaps between d levels."}, "notes": ["HSE06's band edges were sought on its k-mesh, at points where the ground state's bands lie at or near their edges, and where its own levels pointed to a narrower gap. So a place that symmetry doesn't fix is usually taken from those bands, and is only rough.", "Coordinates of k are in the reciprocal axes of the conventional cell."], "structure": {"cell": {"a": 3.419, "b": 10.872, "c": 9.808}, "sites": [["Ag", "8e", 0.1497, 0.1139, 0.0697], ["Ca", "4d", 0.3802, 0.8505, 0.25], ["O", "4c", 0.4857, 0.25, 0], ["O", "4d", 0.123, 0.2001, 0.25], ["O", "8e", 0.1366, 0.0432, 0.6181]], "relaxed_in": "r²SCAN", "starting_structure": "a calculated one from the Materials Project"}, "values": {"band_gap_eV": 2.21, "gap_type": "indirect", "valence_top_at": "Γ", "conduction_bottom_at": "near k = (0.22, 0, 0)", "least_direct_gap_eV": 2.29, "least_direct_gap_at": "Γ", "band_gap_with_spin_orbit_eV": 2.21}, "ground_state": {"method": "r²SCAN", "program": "dft", "energy_above_hull_meV_per_atom": 44, "band_gap_eV": 1.03, "magnetic_order": "none"}, "notes_on_the_results": {"notes": ["Spin–orbit coupling doesn't change the gap in r²SCAN on this structure, and so is taken not to change HSE06's.", "In hindsight, the test on AgO probably shows no error of HSE06's.", "The remaining notes are on the crystal's structure and ground state.", "The crystal lies 44 meV per atom above another structure of this formula, one from the Materials Project in space group I4_1/a."]}, "run_times": {"this_property": ["HSE06 single point with band energies (28 atoms, 48 k-points, bands at 2 k-points): 33 s on 32 vCPUs (AMD EPYC).", "r²SCAN+SOC single point with band energies (28 atoms, 32 k-points, with a search for the band edges over many further k-points): 22 s on 16 vCPUs (AMD EPYC).", "Together these used 23 vCPU-minutes.", "Of these, the runs added for a study of the band edges with spin–orbit coupling (methods run: r²SCAN+SOC) used 5.9 vCPU-minutes.", "A calculation may also rest on runs that weren't added for it."]}}